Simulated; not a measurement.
{"formula": "GdP5", "space_group": "P2_1/m", "property": "lattice thermal conductivity", "of": {"temperature_K": 300}, "method": {"name": "the phonons' Boltzmann equation with three-phonon, four-phonon and isotope scattering but none by spins, and wave-like tunnelling between branches, on forces from r²SCAN", "program": "The DFT code, phono3py 4.13 and FourPhonon 1.3, with our own scripts for the force constants", "known_error": "In our test of r²SCAN near 300 K on 44 crystals that are bonded in three dimensions, it lay typically 13% above single crystals' measured values and 50% above polycrystals', and one in ten was off by a factor of 2. None of those was a metal or a magnet, or held hydrogen."}, "notes": ["The conductivity is a mean over directions, for the perfect lattice as it is at 0 K, whether or not that survives to this temperature.", "The forces are those of the antiferromagnetic state that was calculated, at 0 K. Heat that the spins carry is left out, and so is their scattering of phonons. That scattering would lower the lattice's part, above all where the spins are disordered. In our test at 300 K, MnF₂, MnO and MnTe, and NiO and Fe₂O₃ with a U, came out at 0.7 to 1.4 times their measured conductivities, but Cr₂O₃ at 3.4 times.", "The strongest bonds set the cubic forces' share, which says little of a loosely held atom.", "The carriers' medians are weighted by the heat that each mode carries, and that of the free path needn't be the product of the other two. These medians follow whichever modes still carry the heat, so more scattering can raise them.", "Branches are counted from the lowest at each wavevector.", "The phonons' mesh has 847 wavevectors, and a listed mode's share of the heat is that of all its equivalent wavevectors together. The modes nearest Γ also stand for the longer waves that the mesh misses, so their shares, and those of the lowest frequencies, depend on the mesh.", "Tunnelling between branches is in the conductivity, and is left out of the shares of the heat and of the medians.", "The grains' walls are taken to scatter every phonon. The values by axis within one grain include tunnelling.", "An element's sites are numbered in the order in which the structure lists them.", "The heat capacity and the diffusivity too are the vibrations' alone.", "Wavevectors q are in the reciprocal axes of the conventional cell.", "The remaining notes are on the crystal's structure and ground state.", "r²SCAN can choose the wrong magnetic order, or give one to a crystal that really has none."], "caution": "Some of these results are doubtful; see the notes after them.", "values": {"conductivity_W_per_m_K": 6.9, "conductivity_by_axis_W_per_m_K": {"a": 5.4, "b": 8.5, "c": 7.4}, "principal_conductivities_W_per_m_K": [4.7, 7.6, 8.5], "isotopically_pure_conductivity_W_per_m_K": 7.0, "conductivity_in_100_nm_grains_W_per_m_K": 3.8, "conductivity_by_axis_within_one_100_nm_grain_W_per_m_K": {"a": 2.9, "b": 4.9, "c": 3.8}, "frequency_below_which_heat_is_carried_in_100_nm_grains_cm-1": {"50%": 70, "90%": 170}, "percent_of_heat_by_the_lowest_three_branches_in_100_nm_grains": 56, "lattice_thermal_diffusivity_mm2_per_s": 4.1, "isochoric_heat_capacity_MJ_per_m3_K": 1.7, "heat_carriers": {"median_free_path_nm": 77, "median_speed_km_per_s": 2.8, "median_lifetime_ps": 23, "percent_of_heat_capacity_that_carries_half_the_heat": 0.77}, "frequency_below_which_heat_is_carried_cm-1": {"50%": 51, "90%": 131}, "percent_of_heat_by_frequency_cm-1": {"0 to 40": 35, "40 to 60": 24, "60 to 80": 15, "80 to 100": 10, "100 to 120": 4, "120 to 140": 3, "140 to 160": 2, "160 to 180": 2, "over 180": 5}, "percent_of_heat_by_branch": {"1": 23, "2": 25, "3": 25, "4": 6, "5": 5, "6": 2, "7 to 36": 14}, "modes_that_carry_the_most_heat": [{"branch": 3, "at": "q = (0, 1/7, 0)", "equivalent_wavevectors": 2, "frequency_cm-1": 31, "speed_km_per_s": 6.0, "lifetime_ps": 130, "percent_of_heat": 4.1}, {"branch": 3, "at": "q = (0, 0, 1/11)", "equivalent_wavevectors": 2, "frequency_cm-1": 33, "speed_km_per_s": 5.7, "lifetime_ps": 80, "percent_of_heat": 2.7}, {"branch": 2, "at": "q = (0, 1/7, 1/11)", "equivalent_wavevectors": 4, "frequency_cm-1": 28, "speed_km_per_s": 3.6, "lifetime_ps": 110, "percent_of_heat": 2.5}, {"branch": 3, "at": "q = (0, 1/7, 1/11)", "equivalent_wavevectors": 4, "frequency_cm-1": 42, "speed_km_per_s": 5.4, "lifetime_ps": 43, "percent_of_heat": 2.2}, {"branch": 3, "at": "q = (1/11, 0, 0)", "equivalent_wavevectors": 2, "frequency_cm-1": 29, "speed_km_per_s": 4.8, "lifetime_ps": 62, "percent_of_heat": 1.7}, {"branch": 2, "at": "q = (1/11, 1/7, 0)", "equivalent_wavevectors": 4, "frequency_cm-1": 27, "speed_km_per_s": 3.3, "lifetime_ps": 83, "percent_of_heat": 1.6}, {"branch": 3, "at": "q = (1/11, 1/7, 0)", "equivalent_wavevectors": 4, "frequency_cm-1": 42, "speed_km_per_s": 5.3, "lifetime_ps": 32, "percent_of_heat": 1.6}, {"branch": 1, "at": "q = (1/11, 0, −1/11)", "equivalent_wavevectors": 2, "frequency_cm-1": 23, "speed_km_per_s": 3.1, "lifetime_ps": 150, "percent_of_heat": 1.5}], "heat_capacity_weighted_anharmonic_linewidth_percent_of_frequency": 0.94, "cubic_forces_at_classical_thermal_displacements_percent_of_harmonic": 16, "four_phonon_percent_of_heat_carrying_phonons_scattering": 3, "tunnelling_percent_of_conductivity": 1}, "structure": {"cell": {"a": 4.987, "b": 9.468, "c": 5.395, "beta": 102.36}, "sites": [["Gd", "2e", 0.0059, 0.25, 0.3493], ["P", "2e", 0.2844, 0.25, 0.898], ["P", "4f", 0.2897, 0.5298, 0.4025], ["P", "4f", 0.3844, 0.5914, 0.0454]], "relaxed_in": "r²SCAN", "starting_structure": "a measured one from the Crystallography Open Database"}, "ground_state": {"method": "r²SCAN", "program": "dft", "energy_above_hull_meV_per_atom": 0, "magnetic_order": "antiferromagnetic"}, "notes_on_the_results": {"notes": ["The force constants were fitted to the forces in 58 randomly displaced supercells, without the long-range forces of Born charges, which couldn't be calculated.", "The direction of the lowest principal value lies 17° from the normal to b and c.", "The conductivity would be 4% higher without four-phonon scattering, and unchanged in the relaxation-time approximation.", "Our own correction for the longest sound waves, which phono3py's mesh samples poorly, gives 13% of the conductivity.", "By the fitted force constants, the lowest optical mode at Γ is 78 cm⁻¹, moving the atoms mostly along a, with 96% of its kinetic energy on Gd; and the lowest mode of the waves that double the cell, at q = (0, 1/2, 0), is 49 cm⁻¹, with 56% of its kinetic energy on Gd and 44% on P (18% on P2 and 16% on P3). A mode can be low because its atoms are heavy, so these shares needn't show which atom is held most loosely.", "A separate calculation of its harmonic spectrum, by frozen waves, found no imaginary mode at its own wavevectors.", "The remaining notes are on the crystal's structure and ground state.", "In r²SCAN, a gap as narrow as this crystal's is often half the real one, or less."]}, "run_times": {"this_property": ["Drawing of randomly displaced supercells: 2 s on 4 vCPUs (AMD EPYC).", "r²SCAN single point, 62 runs (spin-polarised): from 64 s (72 atoms, 18 k-points) to 6.8 min (120 atoms, 32 k-points) on 16 vCPUs, summing to 2.3 h.", "PBEsol single point (24 atoms, 20 k-points, spin-polarised): 12 s on 4 vCPUs (AMD EPYC).", "PBEsol single point (24 atoms, 192 k-points, spin-polarised): 17 s on 16 vCPUs (AMD EPYC).", "PBEsol relaxation, 2 runs (24 atoms, spin-polarised): 15 s (84 k-points, 3 steps) and 16 s (45 k-points, 8 steps) on 16 vCPUs (AMD EPYC).", "PBEsol single point with band energies, 3 runs (24 atoms, 192 k-points, spin-polarised): from 25 s (bands at 17 k-points) to 46 s (bands at 175 k-points) on 16 vCPUs (AMD EPYC), summing to 98 s.", "phono3py and FourPhonon, phonon Boltzmann transport with three-phonon scattering and randomly sampled four-phonon processes, after a fit of force constants to given forces (12 atoms, 847 three-phonon q-points): 7.8 min on 16 vCPUs (AMD EPYC).", "Together these used 39 vCPU-hours."]}}